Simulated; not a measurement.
{"material": "amorphous P₅Te₅₂Se₄₃", "nominal_atomic_percent": {"P": 5.0, "Se": 43.0, "Te": 52.0}, "how_its_cells_were_made": "A learned potential (a NEP) cooled 6 melts of about 100 atoms (starting temperature 1200 K) at 0.7 K/ps, under 0.3 GPa, and another, PET-MAD, annealed them. VASP, in r²SCAN+rVV10 without spin, then relaxed each glass's atoms and volume at 0 K. The melts were cooled under a load, which was chosen to bring six trial glasses near their measured densities. So fast a quench leaves more disorder than a real glass has, and the composition may really crystallise or unmix.", "cell": "Number 6 of 6. One cell's values scatter about the glass's.", "atoms_in_the_cell": {"P": 6, "Se": 43, "Te": 52}, "structure": {"method": "A learned potential's quench, last relaxed in r²SCAN+rVV10 by our DFT code.", "cubic_cell_side_angstrom": 15.054, "positions_angstrom": {"P": [[4.27, 4.3, 13.9], [0.3, 6.43, 8.17], [4.31, 6.51, 5.02], [0.93, 2.96, 14.06], [6.46, 14.57, 7.94], [5.21, 0.36, 4.84]], "Se": [[9.97, 3.42, 4.14], [12.31, 8.75, 5.31], [2.15, 2.33, 12.2], [3.02, 0.43, 4.07], [4.99, 1.06, 6.99], [8.35, 0.49, 7.13], [4.28, 5.51, 12.03], [10.08, 7.9, 7.64], [8.26, 13.55, 1.01], [9.62, 10.51, 1.92], [6.9, 14.42, 14.39], [2.17, 5.38, 8.88], [5.87, 4.63, 0.22], [2.06, 13.2, 9.86], [1.55, 8.33, 7.87], [9.3, 11.67, 14.96], [13.48, 9.17, 14.68], [3.9, 5.96, 2.85], [12.36, 13.68, 13.28], [14.73, 2.41, 9.64], [0.74, 14.63, 0.55], [6.34, 7.59, 4.84], [6.51, 0.24, 10.13], [3.3, 13.82, 11.86], [10.79, 1.72, 9.64], [2.76, 2.49, 3.0], [4.21, 2.11, 13.32], [10.28, 0.9, 15.03], [9.91, 5.53, 13.66], [14.88, 5.52, 2.89], [3.88, 9.39, 11.44], [9.48, 4.58, 0.78], [2.38, 13.09, 6.41], [4.8, 4.5, 5.95], [9.67, 13.72, 7.88], [14.43, 3.99, 12.8], [7.01, 8.12, 14.12], [6.43, 1.79, 3.61], [2.29, 4.68, 14.96], [4.75, 11.29, 0.01], [1.04, 10.81, 1.08], [13.88, 6.69, 9.82], [14.31, 5.63, 6.51]], "Te": [[6.05, 3.76, 9.31], [3.38, 7.76, 13.32], [11.96, 2.66, 14.13], [1.89, 12.97, 2.12], [2.76, 8.23, 2.32], [11.73, 11.82, 2.76], [12.66, 6.08, 1.66], [6.17, 6.41, 8.35], [9.87, 7.68, 10.16], [12.33, 2.18, 7.68], [9.63, 11.31, 11.29], [11.65, 10.88, 9.31], [12.94, 13.3, 9.13], [4.81, 11.37, 3.7], [9.54, 8.02, 13.83], [13.49, 0.82, 12.59], [10.24, 4.2, 10.15], [0.43, 9.84, 11.38], [3.97, 9.82, 5.94], [7.34, 3.77, 5.12], [10.06, 13.85, 12.07], [6.73, 8.71, 1.52], [0.66, 7.07, 11.72], [14.56, 14.89, 4.84], [8.18, 2.5, 0.09], [0.73, 7.57, 4.13], [13.48, 14.98, 1.61], [7.42, 6.3, 2.91], [0.52, 11.54, 5.38], [0.82, 14.87, 7.39], [4.54, 13.82, 0.33], [14.84, 13.2, 11.19], [5.6, 13.14, 11.19], [12.84, 9.89, 12.33], [14.05, 2.54, 4.79], [11.02, 1.41, 5.23], [5.11, 11.19, 7.98], [7.57, 9.87, 7.84], [1.61, 3.78, 4.9], [10.55, 12.67, 5.66], [10.06, 5.54, 6.22], [8.52, 10.77, 5.27], [13.52, 9.69, 3.31], [13.6, 6.62, 14.15], [7.78, 4.07, 11.39], [1.69, 2.85, 8.3], [2.55, 10.65, 13.83], [14.96, 10.33, 7.79], [10.24, 7.43, 4.19], [7.05, 7.91, 10.46], [13.31, 2.68, 1.75], [6.63, 13.03, 4.85]]}}, "density": {"method": "The volume that VASP's r²SCAN+rVV10 gave after the learned potential's quench.", "known_error": "It was about 4% under the measured density in 32 chalcogenide glasses and films.", "g_per_cm3": 4.97}, "thermal_conductivity": {"method": "Calculated by the harmonic theory of Allen and Feldman, in r²SCAN+rVV10 without spin, by our plane-wave PAW DFT code. That relaxed the cell's atoms again at its volume, to 0.003 eV/Å, and found its force constants by perturbation theory, at 300 eV and Γ. They were interpolated to 4×4×4 wavevectors. The long-ranged forces of the Born charges are left out in this cell, where the filled and empty levels at that k-point, which may be a defect's, lie within 0.5 eV, and the levels there are smeared by 0.05 eV. A mode's diffusivity sums its couplings to the others by the heat flux, and we gave that sum's delta function a Gaussian's standard deviation of 0.28 meV, which is four spacings of the lower half of the modes. The modes have Bose–Einstein statistics, and the structure is frozen at every temperature. Anharmonicity, the long free paths of sound waves, any electrons' heat and a film's interfaces are left out.", "known_error": "It usually reads low, and it failed its check on changes. For about 35 chalcogenide glasses and films at room temperature, it gave a median of about 0.75 of the measured value, and 0.6 to 1.15 for eight in ten. Most bulk selenides read about 0.7, as did Ge₂Sb₂Te₅, the best-measured film, while one laboratory's films and two Te-rich glasses mostly read high. It followed the changes among bulk Ge–Ga–Se glasses, but among like tellurides it did worse than assuming none. Other temperatures are unchecked, and many such glasses soften or crystallise below 600 K.", "at_300_k_w_per_m_k": 0.128, "along_x_y_and_z_at_300_k_w_per_m_k": [0.126, 0.143, 0.114], "by_temperature_w_per_m_k": {"100 K": 0.122, "150 K": 0.126, "200 K": 0.127, "250 K": 0.128, "300 K": 0.128, "400 K": 0.128, "500 K": 0.129, "600 K": 0.129}}, "run_times": ["r²SCAN+rVV10 relaxation, perturbation theory and Allen–Feldman sums in our DFT code (101 atoms): 2,940 s on 16 vCPUs (AMD EPYC)."]}